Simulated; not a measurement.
{"formula": "Nb3W3Mo2", "space_group": "Immm", "property": "optical response and colour of a metal", "method": {"name": "r²SCAN", "program": "dft", "known_error": "In our tests on 21 metals, its reflectance near 633 nm missed the measured one by 4 percentage points in the median, but by 19 to 28 in copper, TiN and AuAl₂, and in an earlier test by 38 in VN."}, "notes": ["The spectrum is that of independent particles, without local fields or spin–orbit coupling. The free electrons' damping isn't calculated, but taken as 0.1 eV. The transitions between bands are smeared by 0.1 eV, and their lifetimes, which would smooth peaks and dips, are left out.", "A reflectance is a flat surface's at normal incidence, and the colour is that of its mirror reflection in daylight. They and ε are means over polarisations. The film is free-standing and has that mean ε, and the sunlight is AM1.5G. The sphere is far smaller than the wavelength, and a value for a range is a mean over photon energy.", "The lowest plasmon is taken as the first energy at which ε₁ rises through zero with an ε₂ under 2, or under 5 if that zero is sharp. The strongest peak of energy loss can lie far higher. Over 8 eV ε₁ often grazes zero, so the plasmon can be many eV wide, and another zero could have counted. Its energy hasn't been tested against measurement."], "structure": {"cell": {"a": 4.525, "b": 4.543, "c": 12.82}, "sites": [["Nb", "2a", 0, 0, 0], ["Nb", "4j", 0.5, 0, 0.1269], ["W", "2c", 0.5, 0.5, 0], ["W", "4j", 0.5, 0, 0.3736], ["Mo", "4i", 0, 0, 0.2499]], "relaxed_in": "r²SCAN", "starting_structure": "a calculated one from the Alexandria database"}, "values": {"unscreened_plasma_energy_of_free_electrons_eV": 7.36, "least_unscreened_plasma_energy_over_polarisations_eV": 6.84, "polarisation_of_plasmon_and_onset": "along b", "lowest_plasmon_eV": 10.86, "interband_onset_eV": null, "reflectance_percent": {"450 nm": 56, "550 nm": 56, "633 nm": 59, "650 nm": 61}, "permittivity_at_633_nm": {"ε1": -3.8, "ε2": 23}, "interband_ε2": {"0.5 eV": 47, "0.75 eV": 35, "1 eV": 31, "1.25 eV": 33, "1.5 eV": 30, "2 eV": 22, "3 eV": 22, "5 eV": 23}, "plasmonic_quality_−ε1/ε2_at_633_nm": 0.16, "colour_CIELAB": {"L*": 80, "a*": 2, "b*": 0, "C*": 2}, "sunlight_absorbed_by_an_opaque_piece_percent": 34, "daylight_through_a_10_nm_film_percent": 19, "width_of_hyperbolic_range_eV": 0.0, "absorption_of_a_small_sphere_in_water_um2_per_um3": {"400 to 700 nm": 11, "700 to 1350 nm": 3.9}, "mean_interband_ε2_from_800_to_2500_nm": 34}, "ground_state": {"method": "r²SCAN", "program": "dft", "energy_above_hull_meV_per_atom": 15, "magnetic_order": "none"}, "notes_on_the_results": {"notes": ["The free electrons' plasma energy is 7.36 eV (7.6 along a, 7.6 along b and 6.8 along c). The plasmon is given for light polarised along b, where the crystal conducts best. That polarisation's ε₁ first rises through zero at 2.34 eV, but with an ε₂ of 23 that is too damped to count as a plasmon. The lowest zero that is sharp, or has little loss, is the plasmon at 10.86 eV.", "Up to 8 eV, the mean ε₂ of the transitions between bands has a local peak of 23 at 5.1 eV. For light polarised along b, the ε₂ of the transitions between bands is already over 1 at 0.3 eV, the lowest energy that is looked at, so no onset is given. A clear window, in which it stays under 1 just above the plasmon, is looked for only where the plasmon lies under 5 eV.", "The absorption of a small sphere of it in water has no strong, clear peak between 0.5 and 5 eV, but rises to 23 μm² per μm³ by 5 eV. The sphere's plasmon needs ε₁ near −3.5 and a small ε₂.", "From 4.53 eV to 4.85 eV, ε₁ is negative for one polarisation and positive for another, and that is the widest of several such stretches. But to count as hyperbolic it has to be larger in size than ε₂ in both, and no such range is 0.05 eV wide. Within that stretch it comes nearest at 4.72 eV, where ε is 0.43 + 21i along a, −0.98 + 20i along b and 0.91 + 21i along c."]}, "run_times": {"this_property": ["r²SCAN single point with independent-particle optics (8 atoms, 480 k-points, 240-point k-mesh for the optics, 136 bands, k·p interpolation between the k-points): 2.2 min on 4 vCPUs (AMD EPYC)."]}}